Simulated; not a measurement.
{"material": "amorphous Hf₃₉Zr₂₇La₂₆Al₈ oxynitride with 42% N", "family": "amorphous high-κ oxides", "design": {"base": "Hf", "second": "Al", "second_percent": 8, "third": "La", "third_percent": 26, "fourth": "Zr", "fourth_percent": 27, "nitrogen": 42}, "nominal_atomic_percent": {"Al": 3.18, "Hf": 15.52, "La": 10.35, "N": 25.28, "O": 34.91, "Zr": 10.75}, "method": "One cell of this glass, which learned potentials quenched from the melt and DFT then relaxed. One cell's values scatter about the glass's. Springs kept the hot anions from pairing. So fast a quench leaves more disorder than a real glass has, and the composition may really crystallise or unmix. VASP then calculated the cells in r²SCAN+rVV10 at one k-point, without spin. A cell counts as relaxed if no force is over 0.15 eV/Å. A learned potential proposes how the ions follow a strain or a field, and directions in which it slides are pinned. That can leave one cell's modulus a fifth too high. The moduli are Voigt's averages, an upper bound. Neighbours are counted within 1.32 times the cation's usual distance to its three nearest anions, and their means are over the cations. The mean bond length averages each kind of bond's median. The formation energy is from the elements' crystals and molecules, whose runs had their own cutoff and k-meshes, with no correction. The electrons' responses are plain r²SCAN's. The spectrum is of independent electrons on a finer mesh, with the empty bands raised by HSE06's shift. Tauc's line is fitted where α is 30,000 to 200,000 per cm, and no gap is given where it ends well below the cells' lowest transitions. The index is at 633 nm, from ε∞ in a finite field, with that spectrum's dispersion.", "check_against_measurements": {"summary": "Against measurements on dense films and bulk glasses of oxides and oxynitrides, this method's mean error, and its root-mean-square error in a change, were: density 1% low and 5% (45 cases); Young's modulus 18% low and 21% (29 cases); index 1% high and 3% (34 cases); dielectric constant κ 3% low and 37% (76 cases); Tauc gap 13% low and 23% (31 cases, and 1 with no value). Over amorphous materials of all sorts, they were 1% high and 2% for 50 bond lengths, and 1% high and 13% for 53 coordination numbers. No formation energy or thermal conductivity was compared.", "properties": {"density": {"bar": "met", "least_change_taken_as_resolved": "12%"}, "Young's modulus": {"bar": "missed, with an error in a change of 21% (23% among films), against a bar of 11% and 64% for predicting no change", "least_change_taken_as_resolved": "26%"}, "refractive index": {"bar": "missed, with an error in a change of 4.1% among films, against a bar of 3.5% and 19% for predicting no change", "least_change_taken_as_resolved": "7%"}, "dielectric constant κ": {"bar": "missed, with an error in a change of 37% (45% among films), against a bar of 15% and 90% for predicting no change", "least_change_taken_as_resolved": "57%"}, "Tauc gap": {"bar": "missed, with an error in a change of 23%, against a bar of 9% and 39% for predicting no change", "least_change_taken_as_resolved": "26%"}, "mean bond length": {"bar": "missed, with an error in a change of 2.7% among films, against a bar of 2% and 22% for predicting no change", "least_change_taken_as_resolved": "4%"}, "mean coordination number": {"bar": "missed, with an error in a change of 13% (15% among films), against a bar of 10% and 69% for predicting no change", "least_change_taken_as_resolved": "17%"}}}, "atoms_in_the_cell": {"Al": 3, "Hf": 16, "La": 11, "N": 26, "O": 36, "Zr": 11}, "density_g_per_cm3": 7.273, "youngs_modulus_gpa": 111.668, "mean_coordination": 5.927, "mean_bond_length_angstrom": 2.247, "formation_energy_ev_per_atom": -2.811, "static_dielectric_constant": 25.559, "refractive_index": 2.382, "tauc_gap_ev": 3.326, "bulk_modulus_gpa": 93.706, "shear_modulus_gpa": 42.904, "electronic_dielectric_constant": 5.343, "hse06_gap_between_levels_at_gamma_ev": 3.485, "failures": [], "structure_from_the_learned_potential": {"cubic_cell_side_angstrom": 11.363, "positions_angstrom": {"Al": [[7.495, 3.419, 9.54], [1.69, 4.403, 2.768], [8.747, 7.169, 0.293]], "Hf": [[10.967, 9.717, 1.109], [7.184, 5.652, 2.166], [4.712, 0.457, 1.765], [8.805, 6.276, 8.599], [10.053, 3.211, 7.745], [5.649, 4.931, 7.91], [2.935, 6.517, 8.396], [1.813, 7.242, 0.259], [8.844, 11.198, 7.096], [0.107, 1.427, 2.303], [3.218, 9.197, 2.374], [8.995, 0.214, 4.038], [4.677, 6.903, 4.718], [6.181, 1.249, 10.433], [2.044, 0.589, 10.569], [11.062, 2.974, 4.948]], "La": [[7.531, 4.199, 5.089], [11.2, 8.939, 8.696], [10.599, 6.285, 2.751], [5.636, 1.489, 7.194], [0.239, 3.992, 10.919], [7.419, 9.725, 1.681], [2.835, 4.075, 6.019], [8.532, 7.99, 5.538], [5.608, 8.239, 7.594], [3.866, 3.916, 10.518], [0.544, 9.534, 4.529]], "N": [[7.052, 3.603, 2.699], [5.887, 10.936, 0.214], [5.225, 5.135, 1.007], [1.346, 11.237, 8.836], [3.234, 8.665, 8.529], [10.187, 1.428, 6.474], [3.724, 8.086, 0.519], [0.631, 3.392, 6.854], [1.925, 5.928, 10.11], [8.995, 7.793, 9.961], [5.994, 8.313, 5.228], [4.437, 6.313, 6.634], [0.522, 4.728, 4.182], [7.604, 0.643, 2.571], [4.502, 10.902, 6.093], [10.646, 10.853, 2.846], [7.037, 7.376, 0.986], [3.176, 10.935, 0.71], [9.702, 10.84, 8.938], [7.995, 2.122, 10.846], [5.675, 2.938, 9.252], [5.061, 10.093, 2.886], [9.81, 2.173, 3.429], [1.598, 10.878, 6.165], [10.165, 7.111, 7.33], [7.818, 9.29, 7.577]], "O": [[1.678, 6.238, 6.864], [1.122, 8.594, 2.035], [4.972, 2.274, 0.762], [9.832, 10.158, 5.701], [0.558, 8.646, 10.865], [10.28, 2.27, 0.807], [3.995, 0.15, 9.405], [2.946, 1.768, 6.639], [8.392, 6.081, 3.769], [9.705, 8.168, 1.447], [1.161, 1.766, 4.211], [7.964, 9.724, 3.945], [5.761, 5.519, 3.764], [6.015, 8.715, 9.99], [10.856, 2.148, 9.307], [3.164, 7.854, 3.835], [4.31, 1.679, 3.437], [9.692, 4.4, 5.979], [1.241, 5.685, 1.506], [3.298, 4.408, 3.463], [7.236, 5.151, 9.544], [7.283, 6.104, 7.106], [6.931, 0.239, 8.835], [1.332, 3.012, 1.723], [7.408, 0.462, 5.642], [9.026, 5.528, 1.011], [9.997, 4.736, 9.169], [2.036, 2.528, 10.391], [5.572, 3.652, 6.295], [4.862, 6.278, 9.371], [10.864, 7.406, 4.714], [8.026, 3.027, 7.865], [0.32, 0.228, 0.305], [3.565, 4.439, 8.225], [2.298, 10.689, 3.42], [9.151, 10.492, 0.15]], "Zr": [[3.015, 10.52, 7.714], [4.964, 3.653, 2.498], [3.005, 0.559, 4.864], [11.264, 5.91, 6.103], [5.378, 6.876, 11.285], [4.373, 9.835, 10.644], [0.855, 1.2, 7.27], [8.329, 2.302, 1.789], [7.945, 9.621, 9.541], [6.01, 10.259, 4.703], [9.783, 0.869, 10.513]]}}, "structure_relaxed_by_dft": {"cubic_cell_side_angstrom": 11.353, "positions_angstrom": {"Al": [[7.501, 3.415, 9.536], [1.687, 4.412, 2.769], [8.75, 7.145, 0.294]], "Hf": [[10.958, 9.705, 1.1], [7.206, 5.644, 2.178], [4.71, 0.453, 1.758], [8.792, 6.262, 8.594], [10.034, 3.208, 7.742], [5.659, 4.903, 7.91], [2.931, 6.512, 8.398], [1.817, 7.238, 0.263], [8.805, 11.191, 7.103], [0.134, 1.415, 2.296], [3.197, 9.193, 2.382], [8.989, 0.218, 4.045], [4.647, 6.882, 4.698], [6.151, 1.245, 10.405], [2.055, 0.595, 10.57], [11.044, 2.967, 4.928]], "La": [[7.526, 4.194, 5.103], [11.211, 8.924, 8.661], [10.615, 6.334, 2.753], [5.614, 1.484, 7.166], [0.232, 4.009, 10.913], [7.429, 9.709, 1.668], [2.844, 4.084, 6.004], [8.527, 7.978, 5.53], [5.604, 8.21, 7.583], [3.855, 3.918, 10.507], [0.532, 9.528, 4.532]], "N": [[7.043, 3.597, 2.696], [5.883, 10.916, 0.207], [5.193, 5.126, 1.008], [1.36, 11.234, 8.835], [3.254, 8.667, 8.582], [10.181, 1.427, 6.47], [3.722, 8.07, 0.537], [0.622, 3.436, 6.854], [1.936, 5.898, 10.119], [8.991, 7.778, 9.954], [5.99, 8.27, 5.212], [4.422, 6.3, 6.609], [0.515, 4.735, 4.18], [7.582, 0.648, 2.568], [4.489, 10.871, 6.089], [10.626, 10.839, 2.843], [7.032, 7.348, 0.979], [3.179, 10.898, 0.712], [9.703, 10.828, 8.926], [7.997, 2.109, 10.82], [5.671, 2.955, 9.227], [5.035, 10.084, 2.9], [9.804, 2.154, 3.421], [1.586, 10.868, 6.166], [10.175, 7.099, 7.347], [7.815, 9.279, 7.563]], "O": [[1.673, 6.293, 6.865], [1.101, 8.556, 2.027], [4.958, 2.257, 0.731], [9.797, 10.155, 5.686], [0.556, 8.631, 10.843], [10.291, 2.258, 0.804], [4.018, 0.158, 9.389], [2.942, 1.779, 6.606], [8.396, 6.078, 3.779], [9.675, 8.174, 1.442], [1.163, 1.767, 4.219], [7.938, 9.71, 3.926], [5.765, 5.502, 3.759], [6.028, 8.714, 9.977], [10.866, 2.13, 9.273], [3.116, 7.875, 3.867], [4.29, 1.686, 3.428], [9.679, 4.398, 5.984], [1.228, 5.667, 1.49], [3.296, 4.45, 3.48], [7.231, 5.148, 9.56], [7.273, 6.104, 7.11], [6.942, 0.267, 8.79], [1.354, 3.002, 1.748], [7.383, 0.475, 5.643], [9.048, 5.517, 1.024], [9.966, 4.71, 9.19], [2.026, 2.534, 10.41], [5.558, 3.651, 6.272], [4.878, 6.278, 9.333], [10.849, 7.402, 4.739], [7.997, 3.073, 7.831], [0.343, 0.219, 0.32], [3.565, 4.453, 8.21], [2.261, 10.714, 3.385], [9.166, 10.484, 0.138]], "Zr": [[3.021, 10.5, 7.706], [4.954, 3.661, 2.508], [2.995, 0.556, 4.847], [11.269, 5.882, 6.107], [5.38, 6.851, 11.265], [4.358, 9.801, 10.621], [0.861, 1.218, 7.275], [8.319, 2.297, 1.778], [7.955, 9.6, 9.536], [5.994, 10.219, 4.697], [9.798, 0.875, 10.509]]}}, "run_times": ["melt and quench on the learned potential PET-MAD-S 1.6 (with VASP's single points, to correct its pressure), 6 runs (98 to 103 atoms): 4,350 to 6,603 s each on 4 vCPUs (Intel Xeon).", "r²SCAN+rVV10 relaxation in VASP, 6 runs (98 to 103 atoms): 474 to 2,722 s each on 16 vCPUs (AMD EPYC, Intel Xeon).", "r²SCAN response to a field in VASP, 4 runs (98 to 103 atoms): 1,907 to 5,907 s each on 16 vCPUs (AMD EPYC, Intel Xeon).", "r²SCAN+rVV10 force constants in VASP, 4 runs (98 to 103 atoms): 946 to 1,262 s each on 16 vCPUs (AMD EPYC).", "r²SCAN+rVV10 elastic constants in VASP, 6 runs (98 to 103 atoms): 1,234 to 2,024 s each on 16 vCPUs (AMD EPYC, Intel Xeon).", "HSE06 levels in VASP, 4 runs (98 to 103 atoms): 309 to 565 s each on 16 vCPUs (AMD EPYC, Intel Xeon).", "r²SCAN optical spectrum in VASP, 4 runs (98 to 103 atoms): 850 to 1,733 s each on 16 vCPUs (AMD EPYC)."]}